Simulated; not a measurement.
{"formula": "WFeRuIr", "space_group": "Pmmm", "property": "magnetic ground state among collinear orders", "method": {"name": "r²SCAN", "program": "dft", "known_error": "On metals of V to Ni other than oxides and halides in our tests, it told rightly whether a magnet has a net moment or is an antiferromagnet in 82 of 96, made strong magnets' net moments 14% too large on average, and gave moments to 13 of 22 that have no magnetic order. Its competing phases and elements may have used any of our builds. Put on one zero, their energies agreed within 0.13 meV per atom in nine of ten, but about one magnetic run in fifty ended in another state."}, "notes": ["The moments are spins alone, and a site's is that within a sphere whose radius is about 0.4 of its atom's shortest bond.", "The values with spin–orbit coupling rest on a further run, with no atom moved and the spins started along c. All the others leave it out.", "r²SCAN puts the magnetic metals Cr, Fe and Co too low in energy beside many of their compounds, so one that has been made can seem unstable, most of all where that element is among its competing phases.", "Plain r²SCAN's moments in the antiferromagnetic metals that we tested were about right where the measured ones are large, but 1 to 2 μB too high where those are about 2 μB or less. Plain r²SCAN also gives moments, small or large, to many metals that have no magnetic order."], "caution": "Some of these results are doubtful; see the notes after them.", "values": {"magnetic_order": "antiferromagnetic", "kind_of_order_is_decided_in_this_method": true, "net_moment_μB_per_formula_unit": 0.0, "site_moments_μB": {"Fe": [2.63, -2.63]}, "with_spin_orbit": {"sizes_of_spin_moments_μB": {"Fe": 2.63}}, "without_it_on_the_same_k_points": {"sizes_of_spin_moments_μB": {"Fe": 2.64}}, "list_of_orders": [{"order": "spins opposed in none of the Fe–Fe pairs at 3.71 Å, all at 3.82 Å and none at 3.88 Å", "energy_meV_per_magnetic_atom": -5.5}, {"order": "spins opposed in none of the Fe–Fe pairs at 3.71 Å, half at 3.82 Å and none at 3.88 Å", "energy_meV_per_magnetic_atom": -5.4}, {"order": "parallel spins", "energy_meV_per_magnetic_atom": 0}, {"order": "spins opposed in none of the Fe–Fe pairs at 3.71 Å, none at 3.82 Å and half at 3.88 Å", "energy_meV_per_magnetic_atom": 1.9}, {"order": "spins opposed in all of the Fe–Fe pairs at 3.71 Å, none at 3.82 Å and none at 3.88 Å", "energy_meV_per_magnetic_atom": 2.6}, {"order": "the ground state's order (spins opposed in none of the Fe–Fe pairs at 3.71 Å, all at 3.82 Å and all at 3.88 Å)", "energy_meV_per_magnetic_atom": 8.6}]}, "structure": {"cell": {"a": 3.647, "b": 3.848, "c": 3.943}, "sites": [["W", "1a", 0, 0, 0], ["Fe", "1g", 0, 0.5, 0.5], ["Ru", "1f", 0.5, 0.5, 0], ["Ir", "1d", 0.5, 0, 0.5]], "relaxed_in": "r²SCAN", "starting_structure": "a calculated one from the Alexandria database"}, "ground_state": {"method": "r²SCAN", "program": "dft", "energy_above_hull_meV_per_atom": 142}, "notes_on_the_results": {"notes": ["By their coarse meshes of k-points, the list's energies can be several meV off.", "Spins are parallel out to 3.65 Å, and opposed in all of the Fe–Fe pairs at 3.85 Å and in all at 3.94 Å. The spins form alternating (011) layers, 2.8 Å apart.", "This is the lowest state found from 12 collinear starts. The list's distances and energies, per Fe, are from rougher runs with fewer k-points, on the structure relaxed from parallel spins. With the two compared states relaxed and with the full k-points, this state lies 8.6 meV per Fe below parallel spins. The order that is lowest in the list ends 0.4 meV per Fe above this one. The list leaves out further states, from +18.3 up.", "This order ends lower than in the list, after a relaxation that strains the crystal by up to 1.7%."]}}